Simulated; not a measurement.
{"material": "amorphous As₁₀Se₉₀", "nominal_atomic_percent": {"As": 10.0, "Se": 90.0}, "how_its_cells_were_made": "A learned potential (a NEP) cooled 6 melts of about 100 atoms (starting temperature 1200 K) at 0.7 K/ps, under 0.3 GPa, and another, PET-MAD, annealed them. VASP, in r²SCAN+rVV10 without spin, then relaxed each glass's atoms and volume at 0 K. The melts were cooled under a load, which was chosen to bring six trial glasses near their measured densities. So fast a quench leaves more disorder than a real glass has, and the composition may really crystallise or unmix.", "cell": "Number 3 of 6. One cell's values scatter about the glass's.", "atoms_in_the_cell": {"As": 10, "Se": 90}, "structure": {"method": "A learned potential's quench, last relaxed in r²SCAN+rVV10 by our DFT code.", "cubic_cell_side_angstrom": 14.572, "positions_angstrom": {"As": [[2.34, 10.4, 6.62], [11.62, 9.1, 0.82], [4.42, 0.78, 6.43], [7.43, 9.13, 7.4], [13.94, 1.85, 9.25], [8.38, 7.05, 3.99], [13.44, 8.22, 12.48], [4.67, 11.75, 11.67], [10.4, 13.3, 3.16], [14.09, 10.49, 7.92]], "Se": [[7.44, 11.97, 3.96], [4.52, 5.01, 1.52], [6.7, 8.5, 3.11], [0.17, 2.32, 6.94], [8.08, 6.87, 0.14], [9.46, 1.8, 1.03], [4.81, 4.03, 9.43], [1.39, 8.86, 8.21], [5.25, 6.64, 12.86], [1.67, 11.05, 3.24], [1.87, 6.68, 11.21], [6.58, 0.48, 5.39], [2.91, 13.37, 11.78], [13.11, 10.66, 14.19], [13.15, 4.04, 9.83], [6.48, 4.69, 12.08], [12.75, 14.09, 6.59], [6.79, 0.59, 13.09], [10.69, 7.39, 7.14], [14.26, 4.55, 6.57], [10.08, 1.52, 13.29], [3.96, 3.06, 5.79], [2.89, 13.69, 1.15], [12.3, 3.97, 2.17], [7.86, 2.24, 6.27], [4.23, 7.47, 5.35], [6.08, 13.14, 10.3], [13.82, 13.8, 4.38], [11.98, 4.45, 5.9], [11.02, 3.24, 10.47], [13.24, 12.11, 1.47], [9.58, 6.43, 1.9], [5.37, 1.69, 9.79], [12.13, 5.61, 3.89], [12.79, 7.61, 10.22], [13.07, 14.18, 12.62], [13.18, 8.5, 2.54], [1.28, 10.16, 11.33], [0.45, 6.51, 13.06], [3.12, 8.59, 11.72], [1.18, 9.36, 4.81], [8.43, 3.52, 4.4], [8.5, 9.06, 14.0], [12.39, 1.87, 13.19], [5.42, 6.25, 7.05], [5.71, 11.96, 13.82], [9.5, 3.62, 8.76], [5.86, 1.97, 0.13], [9.58, 12.88, 12.21], [3.77, 10.43, 2.49], [3.27, 9.32, 0.42], [6.56, 8.62, 9.58], [8.12, 13.66, 2.49], [11.51, 13.63, 11.0], [11.43, 13.57, 1.03], [10.77, 0.98, 4.12], [11.91, 7.12, 14.01], [1.49, 11.86, 12.93], [7.51, 11.57, 7.41], [8.92, 10.94, 11.09], [9.73, 9.32, 8.14], [3.39, 13.87, 4.85], [4.29, 0.07, 2.74], [5.45, 12.32, 8.18], [0.19, 12.42, 9.29], [1.1, 0.58, 0.69], [1.44, 3.62, 2.97], [12.55, 9.89, 9.7], [2.72, 5.59, 2.89], [8.17, 10.21, 2.49], [3.07, 3.4, 7.97], [7.32, 1.8, 11.09], [5.45, 9.64, 14.27], [0.87, 3.01, 12.39], [1.52, 1.95, 10.35], [6.78, 5.23, 4.17], [3.64, 5.3, 13.88], [12.1, 9.74, 4.25], [8.56, 5.79, 9.22], [13.02, 1.29, 3.54], [2.32, 2.23, 14.0], [11.58, 12.29, 7.18], [14.46, 4.15, 1.27], [7.75, 3.31, 0.75], [4.59, 9.67, 6.04], [8.5, 5.72, 11.55], [4.61, 7.39, 8.92], [9.98, 9.09, 12.08], [12.57, 8.38, 6.1], [0.59, 13.73, 7.46]]}}, "density": {"method": "The volume that VASP's r²SCAN+rVV10 gave after the learned potential's quench.", "known_error": "It was about 4% under the measured density in 32 chalcogenide glasses and films.", "g_per_cm3": 4.22}, "thermal_conductivity": {"method": "Calculated by the harmonic theory of Allen and Feldman, in r²SCAN+rVV10 without spin, by our plane-wave PAW DFT code. That relaxed the cell's atoms again at its volume, to 0.003 eV/Å, and found its force constants by perturbation theory, at 300 eV and Γ. They were interpolated to 4×4×4 wavevectors, with the long-ranged forces of the Born charges. A mode's diffusivity sums its couplings to the others by the heat flux, and we gave that sum's delta function a Gaussian's standard deviation of 0.34 meV, which is four spacings of the lower half of the modes. The modes have Bose–Einstein statistics, and the structure is frozen at every temperature. Anharmonicity, the long free paths of sound waves, any electrons' heat and a film's interfaces are left out.", "known_error": "It usually reads low, and it failed its check on changes. For about 35 chalcogenide glasses and films at room temperature, it gave a median of about 0.75 of the measured value, and 0.6 to 1.15 for eight in ten. Most bulk selenides read about 0.7, as did Ge₂Sb₂Te₅, the best-measured film, while one laboratory's films and two Te-rich glasses mostly read high. It followed the changes among bulk Ge–Ga–Se glasses, but among like tellurides it did worse than assuming none. Other temperatures are unchecked, and many such glasses soften or crystallise below 600 K.", "cautions": ["Some of these results are doubtful; see the notes after them."], "at_300_k_w_per_m_k": 0.137, "along_x_y_and_z_at_300_k_w_per_m_k": [0.134, 0.128, 0.148], "by_temperature_w_per_m_k": {"100 K": 0.126, "150 K": 0.132, "200 K": 0.135, "250 K": 0.136, "300 K": 0.137, "400 K": 0.137, "500 K": 0.138, "600 K": 0.138}, "notes_on_the_results": {"cautions": ["In this cell, some interpolated modes away from Γ are imaginary, and are left out."]}}, "dielectric_response": {"method": "Perturbation theory in r²SCAN+rVV10 by our DFT code, on one shifted k-point, with the ions' part from the harmonic modes at Γ. One soft mode can dominate that part in a cell.", "known_error": "These weren't checked against measurements, and defect levels in a quenched cell's gap can inflate them. In 99 chalcogenide cells the electronic constant was a median 6% above that of a method in VASP, and the static one 9%.", "electronic_dielectric_constant": 7.57, "static_dielectric_constant": 9.26, "mean_born_charges_e": {"As": 1.57, "Se": -0.17}}, "run_times": ["r²SCAN+rVV10 relaxation, perturbation theory with a field and Allen–Feldman sums in our DFT code (100 atoms): 1,346 s on 16 vCPUs (AMD EPYC)."]}